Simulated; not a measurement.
{"formula": "Ga3AlP4", "space_group": "P-43m", "property": "a dopant's or impurity's charge states, levels and formation energy", "of": {"defect": "Be on Al's site"}, "series": ["Guests on Al's site in Ga3AlP4 (P-43m)", "Be on Al's site in different crystals"], "results": {"r²SCAN": {"method": {"name": "r²SCAN supercell at one k-point, searched from several starting structures in PBEsol, corrected for its size, and set against HSE06's band edges, with the energies of the states that are stable or nearly so from a larger supercell of 96 atoms", "program": "VASP 6.6.1 for the supercells and the alignment of the band edges, and our DFT code for the host's permittivities, gap in HSE06 and competing phases, with our own scripts for the search, the relaxations and the size correction", "known_error": "As it's run here, 23 levels of single acceptors were 0.20 eV from measured ones on average, or 48% of their mean depth, and mostly too deep. It gave no value for 1 more, which may be the harder ones. The tests of the method as it's run here weren't blind: the calculation, and our rules for which values count, were refined after results on those cases had been seen, though nothing was fitted to them. With earlier builds and no larger supercell, a blind test missed our pass mark on 15 acceptors, whose depths were 0.20 eV from measured ones on average (75% of the mean depth), and mostly too large. Formation energies were checked only for 8 interstitial 3d metals in Si, and were 0.43 eV (16%) from measured ones on average, and mostly too low.", "formation_energies": "They are VASP's, all lowered by 0.01 eV, which is our DFT code's difference from it on single points at a charge of −1, each with its own elements. That is because VASP's PAW files here are lighter."}, "values": {"host_band_gap_in_HSE06_eV": 2.29, "stable_charges": [0, -1], "transition_levels": [{"charges": "0/-1", "rests_on": "a hydrogen-like model with r²SCAN's band mass", "above_valence_band_eV": 0.08, "below_conduction_band_eV": 2.21, "kind": "shallow acceptor"}], "formation_energy_with_fermi_level_at_valence_band_top_eV": {"0": 1.01, "-1": 1.08}, "formation_energy_with_fermi_level_in_mid_gap_eV": -0.06, "growth_for_these_energies": {"favours_the_defect": "most", "chemical_potentials_from_elements_at_0_K_eV": {"Be": -0.23, "Al": -1.01}, "in_equilibrium_with": ["solid Be₃P₂ (structure by analogy)", "solid BeP₂ from the Materials Project", "solid AlP from the Materials Project"]}}, "bader_charges": {"method": "Bader's partition of r²SCAN's density in our DFT code, on VASP's structures and spins, in units of e. They are usually much smaller than formal charges.", "by_the_cell's_charge": {"−1": {"guest": 1.61, "atom_that_it_replaces": 2.21, "nearest_neighbours": [{"element": "P", "count": 4, "mean_charge": -1.14, "in_the_perfect_crystal": -1.24}]}}}, "second_code": {"method": "Our DFT code repeated the stable states in r²SCAN as single points on VASP's structures and spins, with its own PAW files and its own energies of the elements. It then searched each for a lower electronic state, with the spin free and the atoms held. The structures, the band edges, any change in a larger supercell and any hydrogen-like estimate are taken from the first calculation, so those aren't checked.", "formation_energy_from_the_elements_in_mid_gap": {"VASP_eV": 0.73, "dft_eV": 0.72, "difference_as_percent": -2.0}, "search_by_charge": {"−1": "It found no state more than 0.05 eV lower."}}}, "HSE06": {"method": {"name": "HSE06 supercell at one k-point, with the atoms relaxed from where r²SCAN left them after a search in PBEsol, and corrected for its size, with r²SCAN's changes of energy in a larger supercell of 96 atoms", "program": "Our DFT code, after the semilocal runs in VASP 6.6.1, with our own scripts for the search, the relaxations and the size correction", "known_error": "As it's run here, 22 levels of single acceptors were 0.12 eV from measured ones on average, or 29% of their mean depth. It gave no value for 2 more, which may be the harder ones. The tests of the method as it's run here weren't blind: the calculation, and our rules for which values count, were refined after results on those cases had been seen, though nothing was fitted to them."}, "values": {"host_band_gap_eV": 2.29, "stable_charges": [0, -1], "transition_levels": [{"charges": "0/-1", "rests_on": "a hydrogen-like model with r²SCAN's band mass", "above_valence_band_eV": 0.08, "below_conduction_band_eV": 2.21, "kind": "shallow acceptor"}]}}, "DD-RSH-CAM": {"method": {"name": "DD-RSH-CAM supercell at one k-point, with the atoms relaxed from where r²SCAN left them after a search in PBEsol, and corrected for its size, with r²SCAN's changes of energy in a larger supercell of 96 atoms", "program": "Our DFT code, after the semilocal runs in VASP 6.6.1, with our own scripts for the search, the relaxations and the size correction", "known_error": "As it's run here, 20 levels of single acceptors were 0.53 eV from measured ones on average, or 122% of their mean depth, and mostly too deep. We count that as a miss. It gave no value for 4 more, which may be the harder ones. The tests of the method as it's run here weren't blind: the calculation, and our rules for which values count, were refined after results on those cases had been seen, though nothing was fitted to them."}, "values": {"host_band_gap_eV": 2.37, "stable_charges": [0, -1], "transition_levels": [{"charges": "0/-1", "rests_on": "a hydrogen-like model with r²SCAN's band mass", "above_valence_band_eV": 0.08, "below_conduction_band_eV": 2.3, "kind": "shallow acceptor"}]}}}, "formation_energy_from_the_elements_in_mid_gap": {"about": "The guest comes from its element at 0 K, and any atom that it replaces returns to its own, so no compound limits their chemical potentials. The Fermi level is in the middle of HSE06's gap, and each method has its own lowest charge there. The elements have r²SCAN's structures and magnetic orders in each method, but for weak moments and moves worth under 0.05 eV, and any change that r²SCAN found in a larger supercell is added in each. Unless it's noted otherwise, the r²SCAN and rev-vdW-DF2 values are VASP's, shifted by our DFT code's difference from it on single points in r²SCAN. The HSE06 value comes from the same code and supercells as its levels, with no dispersion forces. The rev-vdW-DF2 value comes from single points in VASP on r²SCAN's structures and spins, at each charge within 0.5 eV of the lowest in r²SCAN. HSE06's and rev-vdW-DF2's formation energies haven't been checked against measurements.", "r²SCAN": {"program": "VASP, shifted towards our DFT code", "charge": -1, "energy_eV": 0.72}, "HSE06": {"program": "our DFT code", "charge": -1, "energy_eV": 0.72, "by_charge_with_fermi_level_at_valence_band_top_eV": {"−1": 1.86}}, "rev-vdW-DF2": {"program": "VASP, shifted towards our DFT code", "charge": -1, "energy_eV": 0.46}, "agreement": {"on_the_sign": "they agree", "spread_eV": 0.26, "spread_as_percent_of_the_mean_size": 41}}, "explaining_quantities": {"about": "These are for the first supercell, and the charges that came out stable, except those whose energy is only an estimate. Each functional relaxes from the last one's structure, and stops once it's predicted to gain under 8 meV more (16 in r²SCAN, after its first step), so distances may be a few hundredths of an Å off its own minimum, or still the last one's. One k-point can split bonds that should be equal, by as much as 6% for a soft centre in a narrow gap, and so a splitting of that size doesn't show a real distortion. A guest's move off its site may be false too. Orbitals are Kohn–Sham ones at the supercell's one k-point, which misses the band edges, and count from that functional's own valence-band top with no correction for the cell's charge, so they aren't transition levels. The nearest atoms needn't all be bonded.", "host_band_edges_on_r²SCAN's_structure_with_the_mean_potentials_aligned": {"r²SCAN": {"valence_band_top_eV": 0.0, "conduction_band_bottom_eV": 1.89}, "HSE06": {"valence_band_top_eV": -0.26, "conduction_band_bottom_eV": 2.03}}, "host_static_permittivity_in_r²SCAN_principal_values": [10.9, 10.9, 10.9], "r²SCAN": {"moments_and_shares": "within VASP's atomic spheres", "nearest_atoms_of_the_replaced_atom_Å": {"P": [2.36, 2.36, 2.36, 2.36]}, "by_charge": {"-1": {"no_atom_moved_in_this_functional": true, "nearest_atoms_Å": {"P": [2.2, 2.2, 2.2, 2.2]}, "guest_off_its_site_Å": 0.0, "largest_move_of_a_host_atom_Å": 0.17, "the_cell's_moment_μB": 0, "highest_filled_orbital": {"eV": -0.48, "percent_on_the_guest": 2}, "lowest_empty_orbital": {"eV": 2.19, "percent_on_the_guest": 1}}}}, "HSE06": {"moments_and_shares": "Hirshfeld's and Voronoi's, in our DFT code", "nearest_atoms_of_the_replaced_atom_Å": {"P": [2.36, 2.36, 2.36, 2.36]}, "by_charge": {"-1": {"no_atom_moved_in_this_functional": true, "nearest_atoms_Å": {"P": [2.2, 2.2, 2.2, 2.2]}, "guest_off_its_site_Å": 0.0, "largest_move_of_a_host_atom_Å": 0.17, "the_cell's_moment_μB": 0, "highest_filled_orbital": {"eV": -0.51, "percent_on_the_guest": 2}, "lowest_empty_orbital": {"eV": 2.62, "percent_on_the_guest": 1}}}}, "DD-RSH-CAM": {"moments_and_shares": "Hirshfeld's and Voronoi's, in our DFT code", "nearest_atoms_of_the_replaced_atom_Å": {"P": [2.35, 2.35, 2.35, 2.35]}, "by_charge": {"-1": {"no_atom_moved_in_this_functional": true, "nearest_atoms_Å": {"P": [2.19, 2.19, 2.19, 2.19]}, "guest_off_its_site_Å": 0.0, "largest_move_of_a_host_atom_Å": 0.17, "the_cell's_moment_μB": 0, "highest_filled_orbital": {"eV": -0.49, "percent_on_the_guest": 2}, "lowest_empty_orbital": {"eV": 2.73, "percent_on_the_guest": 1}}}}}, "structure": {"host": {"relaxed_in": "r²SCAN", "relaxed_by": "our DFT code", "cell": {"a": 5.459}, "sites": [["Ga", "3c", 0, 0.5, 0.5], ["Al", "1a", 0, 0, 0], ["P", "4e", 0.25, 0.25, 0.25]], "starting_structure": "an ordered model of a disordered alloy, made by putting other elements into a structure from the Materials Project or the Crystallography Open Database and relaxing it with the learned potential PET-OMat"}, "defect_in_r²SCAN": {"supercell_vectors_Å": [[-5.459, -5.459, 5.459], [-5.459, 5.459, 5.459], [-5.459, 0.0, -10.919]], "the_16_nearest_atoms_from_the_guest_by_charge_Å": {"-1": [["P", -1.27, -1.27, 1.26], ["P", 1.27, 1.27, 1.27], ["P", 1.27, -1.27, -1.27], ["P", -1.27, 1.27, -1.27], ["Ga", 0.01, 2.68, 2.68], ["Ga", 2.68, 2.68, 0.01], ["Ga", 2.68, 0.02, 2.68], ["Ga", -2.68, 2.69, -0.02], ["Ga", -0.01, 2.69, -2.69], ["Ga", -2.69, 0.03, -2.69], ["Ga", -2.69, -0.03, 2.69], ["Ga", -0.03, -2.69, 2.69], ["Ga", 2.69, -2.7, -0.03], ["Ga", 2.69, -0.03, -2.7], ["Ga", -2.69, -2.69, 0.03], ["Ga", 0.03, -2.69, -2.69]]}}}, "notes": {"on all the methods": ["Charges from +1 to −1 were calculated, in a supercell of 48 atoms whose images lie 9.5 Å apart. There, at one mean-value k-point, away from Γ, VASP relaxed 15 defect structures with PBEsol, and then, with r²SCAN, the best at each charge that the defect held. A relaxation stops, often at its first step in the second functional, once it is predicted to gain under 4 meV more in the first or 8 meV in the second (16 after its first step), and that gain is counted. One that runs out of steps may have up to 50 meV left. The size correction (after Kumagai and Oba) uses a static permittivity of 10.9. Of the structures in PBEsol, 4 began from random distortions, at a charge of −1. Where PBEsol left other forms near the best there, the lowest few were relaxed in r²SCAN too. Last, two in PBEsol began from the best structure of a nearby charge. That stage found no clearly lower state that is counted.", "Only the nearest neighbours are listed, so longer bonds may be left out.", "Every value leaves out spin–orbit coupling, which in r²SCAN narrows the host's gap by 0.02 eV (1%).", "The host was relaxed with its symmetry kept. On a coarser k-mesh that both codes took, VASP's gap with the supercell's PAW files differs from our DFT code's in HSE06 by +0.000 eV (+0.0%), and in DD-RSH-CAM by +0.007 eV (+0.3%).", "DD-RSH-CAM's share of exact exchange comes from the electronic permittivity in r²SCAN, and wasn't made self-consistent. Fitted to the screening in the random-phase approximation on r²SCAN's bands, its inverse range is 1.25 Å⁻¹.", "The search can still miss a lower structure. In 91 settled defects of a random sample, twelve further random starting structures at each charge that they held lowered the least energy at some Fermi level by over 0.1 eV in 11, in r²SCAN's first supercell. The median of those falls was 0.4 eV (17% of the gap), and the largest 1.9 eV. Counting unstable charges too, 27 of 424 states fell by over 0.1 eV. This record's values include no such further random structures.", "To scale any error here, 0.1 eV is 4.4% of this crystal's gap in HSE06. The tests and other runs of ours that the methods' notes cite mostly used earlier builds of the programs."], "on r²SCAN": ["Aligned by the mean electrostatic potential, HSE06's valence-band top lies 0.26 eV below r²SCAN's, and its conduction-band bottom 0.14 eV above r²SCAN's, whose gap is 1.89 eV with the supercell's settings. Unless it is said below, a deep level stays put while those edges move, so its depth changes by that edge's shift.", "With r²SCAN, VASP also relaxed the states that are stable or nearly so in a larger supercell, of 96 atoms whose images lie 13.4 Å apart, and corrected them likewise. That changed their energies by −0.02 eV at −1. The results include those changes, while the structures are the first cell's. Any other charge takes the change of the nearest one that was repeated. Counting from the valence-band top, the first cell alone gave (0/−1) shallow, about 0.076 eV from the valence-band top by a hydrogen-like model.", "The level (0/−1) is shallow: no deeper state of its hole was found by a search that began in PBEsol, and a hydrogen-like model with a calculated band mass of 0.67 free-electron masses binds it by roughly 0.076 eV. No positive state was found to be stable in the gap (though the crossing (+1/−1) lies only 0.36 eV inside the valence band).", "At a charge of −1, it has 4 P at 2.20 Å, where Al had 4 P at 2.36 Å.", "At a charge of +1 it or the atoms near it can rearrange, but the best such structure that was found misses being stable by 0.79 eV where it comes nearest: it has 4 P at 2.11 to 2.23 Å, where Al had 4 P at 2.36 Å, and lies 0.3 Å off the site, and 2 P atoms have moved 0.7 to 0.8 Å off their sites, and two P have formed a bond of 2.35 Å.", "These energies put the crystal 3 meV per atom above its competing phases of other formulas, which is within the functional's error, so it is taken as level with them, which narrows the chemical potentials' range or fixes them.", "With the Fermi level less than 1.20 eV below the conduction-band bottom its energy is below zero, so it would form until it had pushed the Fermi level back.", "The chemical potentials rest on energies at 0 K in r²SCAN, by our DFT code, of the elements, the host and any competing phases, each relaxed within its symmetry and searched for lower magnetic states in small cells. Those phases were picked from lists of known and predicted crystals by earlier calculations and learned potentials' estimates, so one may have been missed. Unmeasured cells that seem to be only the host with a little of the guest weren't counted."], "on HSE06": ["Our DFT code then relaxed the perfect cell and three of the defect's structures in HSE06, on the same lattice. The perfect cell's atoms hardly moved. The valence-band top and the gap of 2.29 eV are HSE06's by our DFT code for the crystal's own cell, whose atoms were relaxed likewise, but on a k-mesh and with its symmetry kept. That hardly changed the gap.", "At each structure's end our DFT code searched for a lower electronic state, with the net spin free. The atoms were held in that search, so it can miss a state that is lower only once they have moved. For the states that count it found none more than 0.03 eV lower.", "With r²SCAN, VASP also relaxed the states that are stable or nearly so in a larger supercell, of 96 atoms whose images lie 13.4 Å apart, and corrected them likewise. That changed their energies by −0.02 eV at −1. HSE06 wasn't run in that cell, and its energies at those charges are given the same changes. Any other charge takes the change of the nearest one that was repeated.", "As the Fermi level rises through the gap, the defect's charge goes from 0 to −1. (0/−1) is shallow: no deeper state of its hole was found, and a hydrogen-like model with a calculated band mass of 0.67 free-electron masses binds it by roughly 0.076 eV. No positive state was found to be stable in the gap (though the crossing (+1/−1) lies only 0.33 eV inside the valence band).", "Counting from the valence-band top, the study from r²SCAN's energies, in the same gap, has (0/−1) shallow, about 0.076 eV from the valence-band top by a hydrogen-like model.", "At a charge of −1, it has 4 P at 2.20 Å, where Al had 4 P at 2.36 Å.", "At a charge of +1 it can rearrange, but the best such structure that was found misses being stable by 0.73 eV where it comes nearest: it has 4 P at 2.11 to 2.22 Å, where Al had 4 P at 2.36 Å, and lies 0.3 Å off the site, and 2 P atoms have moved 0.7 to 0.8 Å off their sites, and two P have formed a bond of 2.32 Å.", "In HSE06 some of the charge is in a band at a charge of 0, so that state is left out.", "The defect's own relaxation in HSE06 gained 0.02 eV at +1 and 0.00 eV at −1.", "These further numbers aren't settled. A state at a charge of 0 isn't counted, since some of the charge is in a band. If it is counted, then by HSE06's own states, at +1, 0 and −1, (0/−1) lies 0.26 eV inside the valence band. The energy of so spread a hole depends on the cell. At its one k-point, the perfect crystal's highest filled level lies 0.65 eV below the valence-band top, and the hole gains up to 0.13 eV by exchange with itself.", "A shallow level's depth isn't the hybrid's own, since the model takes the mass and permittivity that the study in r²SCAN used."], "on DD-RSH-CAM": ["Our DFT code then relaxed the perfect cell and three of the defect's structures in DD-RSH-CAM, on the same lattice. The perfect cell's atoms moved by up to 0.01 Å, which gained 0.01 eV, and the defect's structures were given the same moves beforehand. The valence-band top and the gap of 2.38 eV are DD-RSH-CAM's by our DFT code for the crystal's own cell, whose atoms were relaxed likewise, but on a k-mesh and with its symmetry kept. That widened the gap by 0.01 eV. DD-RSH-CAM's share of exact exchange falls from 100% at short range to 11% at long range, which is the inverse of the crystal's electronic permittivity, and is half way between at 0.4 Å.", "At each structure's end our DFT code searched for a lower electronic state, with the net spin free. The atoms were held in that search, so it can miss a state that is lower only once they have moved. For the states that count it found none more than 0.03 eV lower.", "With r²SCAN, VASP also relaxed the states that are stable or nearly so in a larger supercell, of 96 atoms whose images lie 13.4 Å apart, and corrected them likewise. That changed their energies by −0.02 eV at −1. DD-RSH-CAM wasn't run in that cell, and its energies at those charges are given the same changes. Any other charge takes the change of the nearest one that was repeated.", "As the Fermi level rises through the gap, the defect's charge goes from 0 to −1. (0/−1) is shallow: no deeper state of its hole was found, and a hydrogen-like model with a calculated band mass of 0.67 free-electron masses binds it by roughly 0.076 eV. No positive state was found to be stable in the gap (though the crossing (+1/−1) lies only 0.28 eV inside the valence band).", "Counting from the valence-band top, the study from r²SCAN's energies, in HSE06's gap of 2.3 eV, has (0/−1) shallow, about 0.076 eV from the valence-band top by a hydrogen-like model.", "At a charge of −1, it has 4 P at 2.19 Å, where Al had 4 P at 2.35 Å.", "At a charge of +1 it can rearrange, but the best such structure that was found misses being stable by 0.63 eV where it comes nearest: it has 4 P at 2.11 to 2.21 Å, where Al had 4 P at 2.35 Å, and lies 0.4 Å off the site, and 2 P atoms have moved 0.7 to 0.8 Å off their sites, and two P have formed a bond of 2.32 Å.", "In DD-RSH-CAM some of the charge is in a band at a charge of 0, so that state is left out.", "The defect's own relaxation in DD-RSH-CAM gained 0.01 eV at +1 and 0.00 eV at −1.", "These further numbers aren't settled. A state at a charge of 0 isn't counted, since some of the charge is in a band. If it is counted, then by DD-RSH-CAM's own states, at +1, 0 and −1, (0/−1) lies 0.15 eV inside the valence band. The energy of so spread a hole depends on the cell. At its one k-point, the perfect crystal's highest filled level lies 0.63 eV below the valence-band top, and the hole gains up to 0.21 eV by exchange with itself.", "A shallow level's depth isn't the hybrid's own, since the model takes the mass and permittivity that the study in r²SCAN used."]}, "run_times": ["HSE06 single point, with a search for lower states, in our DFT code (48 atoms): 96 s on 8 vCPUs (AMD EPYC).", "HSE06 relaxation, with a search for lower states, in our DFT code, 4 runs (48 atoms): 35 to 209 s each on 8 vCPUs (AMD EPYC, Intel Xeon).", "HSE06 band edges of the host in our DFT code (8 atoms): 6 s on 16 vCPUs (AMD EPYC).", "HSE06 relaxation of the host's own cell in our DFT code (8 atoms): 9 s on 8 vCPUs (AMD EPYC).", "HSE06 band edges of the host in our DFT code (8 atoms): 7 s on 8 vCPUs (AMD EPYC).", "DD-RSH-CAM single point, with a search for lower states, in our DFT code (48 atoms): 88 s on 8 vCPUs (AMD EPYC).", "DD-RSH-CAM relaxation, with a search for lower states, in our DFT code, 4 runs (48 atoms): 55 to 636 s each on 8 vCPUs (AMD EPYC, Intel Xeon).", "DD-RSH-CAM band edges of the host in our DFT code (8 atoms): 7 s on 16 vCPUs (AMD EPYC).", "DD-RSH-CAM relaxation of the host's own cell in our DFT code (8 atoms): 35 s on 8 vCPUs (Intel Xeon).", "DD-RSH-CAM band edges of the host in our DFT code (8 atoms): 15 s on 8 vCPUs (AMD EPYC).", "HSE06 single point of a reference in our DFT code, 2 runs (1 to 2 atoms): 11 to 12 s each on 8 vCPUs (AMD EPYC).", "r²SCAN single point, with a search for lower states, in our DFT code, 2 runs (48 atoms): 34 to 35 s each on 8 vCPUs (Intel Xeon).", "r²SCAN single point of a reference in our DFT code, 2 runs (1 to 2 atoms): 3 to 7 s each on 8 vCPUs (AMD EPYC, Intel Xeon)."]}